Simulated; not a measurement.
{"formula": "CdReO4Cl", "space_group": "C2/m", "property": "spin–orbit splittings at the band edges", "method": {"name": "r²SCAN with spin–orbit coupling", "program": "dft", "known_error": "In our tests on 11 semiconductors with no atom heavier than tellurium, r²SCAN's split-off energies were typically 5% under the measured ones (in Carrier and Wei, arXiv:cond-mat/0403409), while its gaps are usually too narrow, and its spin splittings have had only one test against measurement (Sakano et al., arXiv:1205.3005)."}, "notes": ["The bands, and so the gap, were made self-consistent with spin–orbit coupling, with no atom moved.", "The crystal has an inversion, which with time reversal keeps every level twofold, so no band's spins are split.", "Coordinates of k are in the reciprocal axes of the conventional cell.", "The remaining notes are on the crystal's structure and ground state.", "The gap in r²SCAN is typically 20 to 30% too narrow, by our tests."], "structure": {"cell": {"a": 9.2, "b": 7.347, "c": 9.823, "beta": 119.72}, "sites": [["Cd", "4i", 0.1584, 0, 0.1992], ["Re", "4i", 0.3564, 0, 0.6578], ["O", "4i", 0.2079, 0, 0.4606], ["O", "4i", 0.4468, 0, 0.3236], ["O", "8j", 0.17, 0.3088, 0.2549], ["Cl", "4i", 0.157, 0, 0.9406]], "relaxed_in": "r²SCAN", "starting_structure": "a calculated one from the Alexandria database"}, "values": {"r²SCAN_gap_without_the_coupling_eV": 3.44, "r²SCAN_gap_with_the_coupling_eV": 3.41, "valence_top_at": "zone-boundary point k = (1, 0, −0.5)", "conduction_bottom_at": "near k = (0.5, 0, 0.08)", "valence_spin_splitting_meV": 0, "valence_spin_splitting_coefficient_α_eV_Å": 0, "conduction_spin_splitting_meV": 0, "conduction_spin_splitting_coefficient_α_eV_Å": 0}, "ground_state": {"method": "r²SCAN", "program": "dft", "energy_above_hull_meV_per_atom": 11, "magnetic_order": "none"}, "notes_on_the_results": {"notes": ["Without the coupling, neither edge is a threefold level that lies clear of the other bands, so no split-off energy is given."]}, "run_times": {"this_property": ["r²SCAN+SOC single point with band energies (14 atoms, 36 k-points, with a search for the band edges over many further k-points): 30 s on 16 vCPUs (Intel Xeon)."]}}